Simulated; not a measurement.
{"material": "amorphous SiO₂/largely crystalline HfO₂ with an oxide layer of 75% Ti and 25% Tb", "family": "dipole layers between amorphous silica and largely crystalline hafnia", "design": {"dopant": "Tb", "codopant": "Ti", "share": 75}, "added_cations_1e14_per_cm2": {"Tb": 1.81, "Ti": 5.44}, "method": "Learned potentials made this structure. NEP89 quenched the two films, and PET-MAD relaxed them, and then, with every mass set to 25 u, melted the middle of the stack at 5000 K, held it at 3200 K for 4.5 ps, cooled it to 1400 K in 9 ps and then to 100 K, and relaxed it. r²SCAN in our DFT code at 500 eV (PAW, Γ point, dipole correction) then relaxed it for up to 12 steps, towards 0.12 eV/Å. Atoms tagged 0 stayed where the potentials put them, and those tagged 2 moved as one body. The undoped stacks' and crystalline oxides' values were calculated beforehand in our DFT code, with the same PAW files. A threshold shift is the vacuum step of a blank, which is the same stack with a layer of HfO₂, less this stack's. The learned potential is poor for open 4f shells, so it melted Y in place of Tb, and only the DFT relaxation tells the two apart. There Tb is trivalent, with its 4f electrons held in the core, so their levels are left out of the gap.", "check_against_measurements": "This method missed its check: for six elements, differences between mean shifts were 0.32 V off, where 0.25 was allowed and predicting no change gives 0.44. That supports a large change's direction, and not its size. The other quantities are unchecked. No measured shift was compared for Tb. Measured with Ti alone, in other stacks: about +0.25 V for 1 nm of its oxide (Maeng et al., Applied Physics Letters 96, 082905, 2010).", "limits": "There is no silicon channel, gate metal or fixed charge, and the layer was put at the interface by hand. The potentials have no explicit long-range electrostatics. PET-MAD's energies favour large dipoles more than r²SCAN's do, so it probably exaggerates differences between layers. The slab's free faces can set its gap. The melt's height is fixed by an assumed volume for each oxide, which the added thickness mostly repeats.", "note": "This is one small glass. Its step scatters from glass to glass by 0.6 to 1.2 V, depending on the layer, so only the mean of many is a prediction. A state's shares are as our DFT code divides it among the atoms, and another division would give other shares.", "caution": "Some of these results are doubtful; see the notes after them.", "zero_of_the_shifts": "The blank only adds HfO₂ to HfO₂, which should shift nothing, yet its vacuum step lies 0.26 ± 0.05 V from that of the stack with no layer, for an unknown cause. So the zero of these shifts is unsure by about that much, and those from the blank were mostly more negative than the measured ones. This layer's mean shift is negative from the blank and positive from the stack with no layer, so the calculation doesn't show which way it moves a threshold.", "threshold_shift_of_all_cells_V": {"mean": -0.127, "standard_error": 0.06, "cells": 128, "mean_from_the_stack_with_no_layer": 0.138}, "r2SCAN": {"vacuum_step_hafnia_less_silica_eV": -2.281, "slab_gap_eV": 2.777, "highest_filled_state_shares": {"O": 0.95, "Si": 0.04, "Hf": 0.0, "Tb": 0.02, "Ti": 0.0}, "lowest_empty_state_shares": {"O": 0.22, "Si": 0.0, "Hf": 0.05, "Tb": 0.0, "Ti": 0.73}, "threshold_shift_V": 0.357, "largest_force_left_eV_per_angstrom": 0.104, "dopants": {"Tb": {"effective_coordination_number": 5.02, "oxygen_bond_angstrom": 2.258, "share_of_its_oxygens_on_Si": 0.5, "share_of_its_oxygens_on_Hf": 0.33}, "Ti": {"effective_coordination_number": 4.35, "oxygen_bond_angstrom": 1.88, "share_of_its_oxygens_on_Si": 0.14, "share_of_its_oxygens_on_Hf": 0.57}}, "Si_O_Si_bridges": 42, "oxygens_on_one_Si": 11, "O_O_bonds": 0}, "structure_from_the_learned_potentials": {"cell_angstrom": [10.5, 10.5, 29.0], "elements": "O O O O O Si O Si O O O O Si O Si O Si O Si O O O O Si O Si Si Si O Si O O O Si O Si Si O Si Si O O Si O O Si O Si O O O O O O O Si Si O O O O Si O O O O O O Si O O Si O O O O Hf O Hf Hf Hf Hf O O O O O O O Hf O O O O O O Hf O Hf Hf O O O O O O Hf O O O O Hf O Hf O O O Hf O Hf O O O O Hf O O O O O Hf Hf Hf O O Hf Hf O O Hf O Hf Hf Hf O O Tb Ti O O O O Ti Ti Ti O Ti O O O O Ti O O O Tb O", "tags": "11101000101010011001111111101001000111111101001000110011101000000100001011211122222121222121112122121111212211212121222222112212221211111211211211111111111111111111111", "positions_angstrom": [[3.385, 2.078, 9.839], [2.441, 7.746, 9.923], [4.766, 3.996, 12.264], [7.817, 4.798, 8.007], [8.292, 4.35, 12.375], [1.522, 1.25, 6.257], [5.402, 3.393, 7.75], [4.64, 0.647, 6.388], [6.924, 2.28, 13.838], [2.52, 8.545, 5.437], [4.1, 4.754, 9.776], [1.077, 5.396, 6.737], [4.209, 0.744, 9.403], [9.558, 6.74, 7.969], [8.636, 4.002, 6.851], [9.724, 0.972, 9.558], [2.971, 7.733, 11.465], [3.071, 0.876, 6.143], [10.462, 2.067, 8.61], [4.286, 8.642, 11.57], [1.886, 8.419, 12.475], [7.488, 6.74, 9.708], [5.605, 0.018, 16.444], [9.285, 5.485, 11.761], [10.254, 9.727, 11.645], [10.305, 6.553, 14.119], [5.51, 9.683, 11.637], [1.106, 8.886, 6.154], [6.189, 6.452, 12.162], [4.436, 5.568, 5.755], [0.708, 10.421, 5.694], [0.8, 3.056, 9.585], [4.964, 9.688, 5.754], [10.241, 6.297, 6.549], [1.336, 2.779, 5.651], [7.342, 3.928, 16.636], [3.675, 4.697, 11.366], [10.268, 8.087, 13.851], [1.977, 2.536, 10.569], [0.576, 9.234, 12.959], [3.227, 6.196, 11.864], [9.536, 5.212, 10.182], [2.011, 4.146, 6.283], [0.637, 10.393, 14.069], [1.316, 8.785, 7.781], [4.153, 4.334, 8.235], [1.244, 1.294, 11.334], [5.995, 3.208, 6.226], [0.04, 7.7, 5.771], [4.352, 5.691, 7.376], [0.038, 5.579, 12.876], [8.681, 6.975, 11.952], [7.597, 3.036, 6.12], [9.241, 5.176, 5.882], [2.994, 10.185, 9.342], [10.198, 0.769, 11.131], [7.197, 7.27, 11.253], [9.753, 3.099, 7.592], [6.865, 8.864, 11.257], [5.626, 4.54, 5.361], [3.855, 8.33, 7.676], [4.02, 8.399, 6.046], [4.667, 7.1, 5.31], [5.421, 1.825, 5.622], [1.115, 1.322, 7.802], [5.284, 0.351, 10.532], [2.792, 3.655, 7.637], [5.012, 0.698, 7.972], [2.661, 8.774, 8.698], [3.067, 4.83, 5.242], [2.316, 3.796, 11.49], [8.626, 5.834, 8.937], [2.443, 9.433, 15.815], [5.794, 0.29, 20.019], [2.342, 2.017, 23.757], [2.443, 3.046, 19.843], [5.757, 6.943, 18.044], [5.897, 5.53, 20.067], [7.592, 8.415, 23.33], [2.34, 5.828, 22.235], [0.592, 8.416, 23.333], [0.592, 3.164, 23.332], [7.592, 6.942, 21.942], [9.817, 1.409, 16.393], [0.591, 9.666, 21.748], [5.874, 8.278, 19.681], [0.592, 1.693, 21.943], [5.843, 7.27, 23.756], [0.592, 4.416, 21.75], [7.672, 4.32, 19.604], [9.34, 9.709, 23.704], [4.046, 5.561, 18.132], [0.99, 8.224, 17.882], [9.4, 8.95, 16.502], [9.341, 2.017, 23.756], [9.279, 2.975, 19.951], [4.093, 8.414, 23.333], [7.591, 1.692, 21.942], [5.718, 1.383, 18.199], [5.841, 5.828, 22.234], [7.527, 10.183, 14.89], [2.338, 0.373, 20.106], [6.032, 2.984, 19.493], [0.612, 5.664, 18.09], [2.341, 7.268, 23.759], [9.321, 0.25, 20.094], [5.841, 0.579, 22.232], [9.342, 7.268, 23.758], [7.629, 0.199, 18.097], [0.625, 0.319, 18.266], [4.09, 4.414, 21.751], [0.71, 9.42, 19.694], [7.591, 9.665, 21.746], [2.411, 6.818, 18.528], [4.09, 9.664, 21.749], [10.152, 2.975, 14.14], [2.339, 9.71, 23.707], [2.341, 0.579, 22.233], [0.592, 6.943, 21.943], [9.342, 0.58, 22.231], [5.842, 2.019, 23.757], [5.841, 4.46, 23.709], [4.258, 1.583, 15.025], [9.288, 5.54, 20.013], [7.592, 3.164, 23.333], [4.092, 1.692, 21.943], [4.946, 4.496, 15.37], [4.091, 6.941, 21.946], [7.589, 4.415, 21.749], [2.339, 4.459, 23.709], [9.431, 1.575, 18.415], [9.342, 5.829, 22.234], [7.711, 9.306, 19.66], [2.151, 1.35, 16.587], [8.622, 3.511, 17.656], [4.125, 9.38, 19.662], [4.24, 4.162, 19.568], [9.341, 4.458, 23.706], [7.733, 7.819, 18.136], [0.49, 10.316, 16.061], [5.842, 9.71, 23.706], [0.505, 4.282, 19.66], [9.717, 7.307, 17.71], [4.092, 3.164, 23.334], [5.526, 10.382, 13.1], [6.457, 2.568, 16.725], [0.124, 3.674, 16.084], [8.686, 2.736, 13.293], [6.192, 7.883, 16.259], [9.1, 1.572, 11.987], [2.388, 8.244, 20.014], [6.878, 5.154, 17.682], [6.066, 0.849, 14.522], [3.562, 0.187, 16.213], [7.271, 9.327, 16.41], [0.665, 2.829, 18.205], [2.277, 1.68, 18.594], [10.156, 6.089, 15.61], [3.987, 2.777, 17.896], [9.561, 8.258, 19.597], [2.306, 5.546, 20.108], [3.8, 3.316, 15.929], [7.878, 4.383, 15.213], [2.216, 4.035, 15.761], [3.859, 0.32, 18.188], [6.181, 4.79, 13.549], [3.99, 8.063, 18.044]]}, "structure_after_r2SCAN": {"cell_angstrom": [10.5, 10.5, 29.0], "elements": "O O O O O Si O Si O O O O Si O Si O Si O Si O O O O Si O Si Si Si O Si O O O Si O Si Si O Si Si O O Si O O Si O Si O O O O O O O Si Si O O O O Si O O O O O O Si O O Si O O O O Hf O Hf Hf Hf Hf O O O O O O O Hf O O O O O O Hf O Hf Hf O O O O O O Hf O O O O Hf O Hf O O O Hf O Hf O O O O Hf O O O O O Hf Hf Hf O O Hf Hf O O Hf O Hf Hf Hf O O Tb Ti O O O O Ti Ti Ti O Ti O O O O Ti O O O Tb O", "tags": "11101000101010011001111111101001000111111101001000110011101000000100001011211122222121222121112122121111212211212121222222112212221211111211211211111111111111111111111", "positions_angstrom": [[3.43, 2.069, 9.83], [2.482, 7.708, 9.899], [4.797, 3.925, 12.265], [7.817, 4.798, 8.007], [8.534, 4.27, 12.277], [1.522, 1.25, 6.257], [5.402, 3.393, 7.75], [4.64, 0.647, 6.388], [7.153, 2.254, 13.646], [2.52, 8.545, 5.437], [4.135, 4.722, 9.782], [1.077, 5.396, 6.737], [4.232, 0.721, 9.403], [9.558, 6.74, 7.969], [8.636, 4.002, 6.851], [9.721, 0.971, 9.55], [3.052, 7.668, 11.418], [3.071, 0.876, 6.143], [10.462, 2.067, 8.61], [4.364, 8.58, 11.545], [1.957, 8.31, 12.434], [7.5, 6.709, 9.713], [6.05, -0.124, 16.228], [9.44, 5.469, 11.672], [10.337, 9.646, 11.529], [10.484, 6.549, 13.994], [5.589, 9.619, 11.59], [1.106, 8.886, 6.154], [6.273, 6.393, 12.15], [4.436, 5.568, 5.755], [0.708, 10.421, 5.694], [0.813, 3.04, 9.595], [4.964, 9.688, 5.754], [10.241, 6.297, 6.549], [1.336, 2.779, 5.651], [7.804, 3.748, 16.437], [3.71, 4.638, 11.363], [10.317, 8.079, 13.758], [2.011, 2.504, 10.544], [0.666, 9.178, 12.836], [3.302, 6.144, 11.85], [9.627, 5.22, 10.097], [2.011, 4.146, 6.283], [0.866, 10.344, 13.911], [1.316, 8.785, 7.781], [4.153, 4.334, 8.235], [1.31, 1.225, 11.269], [5.995, 3.208, 6.226], [0.04, 7.7, 5.771], [4.352, 5.691, 7.376], [0.22, 5.603, 12.742], [8.762, 6.917, 11.926], [7.597, 3.036, 6.12], [9.241, 5.176, 5.882], [3.007, 10.17, 9.366], [10.264, 0.71, 11.083], [7.269, 7.226, 11.252], [9.753, 3.099, 7.592], [6.949, 8.815, 11.221], [5.626, 4.54, 5.361], [3.855, 8.33, 7.676], [4.02, 8.399, 6.046], [4.667, 7.1, 5.31], [5.421, 1.825, 5.622], [1.115, 1.322, 7.802], [5.319, 0.306, 10.522], [2.792, 3.655, 7.637], [5.012, 0.698, 7.972], [2.661, 8.774, 8.698], [3.067, 4.83, 5.242], [2.345, 3.751, 11.49], [8.626, 5.834, 8.937], [2.868, 9.347, 15.516], [6.278, 0.127, 19.789], [2.85, 1.839, 23.527], [2.95, 2.883, 19.641], [6.256, 6.813, 17.768], [6.404, 5.364, 19.851], [8.099, 8.237, 23.1], [2.848, 5.651, 22.004], [1.099, 8.238, 23.102], [1.099, 2.987, 23.102], [8.099, 6.764, 21.712], [10.279, 1.335, 16.203], [1.098, 9.489, 21.518], [6.351, 8.125, 19.428], [1.1, 1.516, 21.712], [6.35, 7.092, 23.526], [1.1, 4.238, 21.519], [8.166, 4.182, 19.378], [9.847, 9.531, 23.473], [4.546, 5.419, 17.925], [1.485, 8.096, 17.646], [9.842, 8.888, 16.37], [9.848, 1.839, 23.526], [9.777, 2.828, 19.75], [4.6, 8.237, 23.103], [8.098, 1.514, 21.712], [6.192, 1.22, 17.986], [6.348, 5.65, 22.004], [7.984, 10.172, 14.658], [2.834, 0.206, 19.884], [6.536, 2.831, 19.251], [1.095, 5.524, 17.864], [2.848, 7.09, 23.528], [9.802, 0.085, 19.871], [6.348, 0.401, 22.001], [9.849, 7.09, 23.527], [8.099, 0.042, 17.871], [1.102, 0.198, 18.076], [4.597, 4.237, 21.521], [1.21, 9.262, 19.465], [8.098, 9.488, 21.516], [2.904, 6.669, 18.282], [4.597, 9.487, 21.519], [10.616, 2.957, 13.907], [2.846, 9.532, 23.476], [2.848, 0.402, 22.002], [1.099, 6.765, 21.713], [9.849, 0.402, 22.001], [6.349, 1.841, 23.527], [6.348, 4.282, 23.478], [4.672, 1.527, 14.905], [9.788, 5.391, 19.797], [8.099, 2.986, 23.102], [4.599, 1.515, 21.713], [5.44, 4.402, 15.326], [4.598, 6.763, 21.716], [8.097, 4.238, 21.519], [2.846, 4.282, 23.479], [9.908, 1.44, 18.227], [9.849, 5.651, 22.003], [8.207, 9.123, 19.43], [2.601, 1.21, 16.4], [9.08, 3.374, 17.48], [4.613, 9.214, 19.421], [4.746, 4.02, 19.346], [9.848, 4.28, 23.475], [8.232, 7.587, 17.979], [0.95, 10.23, 15.878], [6.349, 9.532, 23.475], [1.004, 4.143, 19.436], [10.199, 7.174, 17.498], [4.599, 2.986, 23.103], [5.715, 10.267, 13.071], [6.959, 2.368, 16.498], [0.551, 3.587, 15.894], [9.018, 2.745, 13.3], [6.758, 7.777, 16.027], [9.232, 1.484, 12.033], [2.891, 8.074, 19.779], [7.333, 4.993, 17.431], [6.455, 0.784, 14.359], [4.015, 0.056, 15.984], [7.787, 9.269, 16.155], [1.15, 2.691, 18.012], [2.753, 1.527, 18.392], [10.469, 6.056, 15.485], [4.469, 2.628, 17.699], [10.067, 8.108, 19.393], [2.806, 5.387, 19.868], [4.24, 3.223, 15.784], [8.395, 4.123, 15.005], [2.665, 3.963, 15.637], [4.322, 0.172, 17.965], [6.42, 4.609, 13.356], [4.474, 7.925, 17.776]]}, "notes_on_the_results": {"known_limit": "Where our DFT code holds a lanthanide's 4f shell in the core, it uses pslibrary's PAW files with an added f projector. That projector was set by agreement with VASP, so a repeat in VASP isn't wholly independent. "}, "run_times": ["melt and quench of 2 cells with the learned potential PET-MAD, 64 runs (167 atoms): 2,082 to 5,155 s each on 4 vCPUs (AMD EPYC, Intel Xeon).", "r²SCAN relaxation in our DFT code, 128 runs (167 atoms): 120 to 1,335 s each on 16 vCPUs (AMD EPYC, Intel Xeon).", "HSE06 single point in our DFT code, 4 runs (167 atoms): 457 to 1,070 s each on 16 vCPUs (AMD EPYC, Intel Xeon)."]}